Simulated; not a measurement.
{"formula": "Ni8RuPt2", "space_group": "P-1", "property": "electric field gradients and quadrupole couplings", "method": {"name": "r²SCAN", "program": "our DFT code", "known_error": "These runs use our DFT code's usual PAW data, as the ground state did."}, "notes": ["The gradients are for atoms at rest. Vzz is the tensor's principal value of largest size. A coupling is the size of eQVzz/h, for the isotope's tabulated quadrupole moment Q (Stone, IAEA, INDC(NDS)-0833, 2021). A site's number counts its element's sites in the structure's order.", "Spin–orbit coupling is left out, which can move the gradients at and beside Pt. In our tests it moved some heavy elements' by next to nothing, and Bi's in Bi₂Se₃ by over half.", "We haven't compared a gradient at Pt with measurement, so the known error doesn't cover it.", "The gradients are those of the magnetic state, whose order, uneven filling of the orbitals or slight distortion can give a site a gradient or an asymmetry that the structure's symmetry forbids. Where it makes a site's atoms differ, the largest is given. An NQR line leaves out the hyperfine field of that order, which would split it.", "The remaining notes are on the crystal's structure and ground state.", "The magnetic orders were compared without spin–orbit coupling, which is strong on Ru, and can change which is lowest.", "r²SCAN can give a metal moments that are too large, or that the real one lacks, and can choose the wrong order."], "caution": "Some of these results are doubtful; see the notes after them.", "structure": {"cell": {"a": 4.428, "b": 4.427, "c": 6.796, "alpha": 96.38, "beta": 90.71, "gamma": 99.25}, "sites": [["Ni", "2i", 0.0895, 0.5423, 0.1819], ["Ni", "2i", 0.1803, 0.0982, 0.3642], ["Ni", "2i", 0.2625, 0.6325, 0.5459], ["Ni", "2i", 0.4553, 0.7251, 0.9067], ["Ru", "1a", 0, 0, 0], ["Pt", "2i", 0.3702, 0.185, 0.7234]], "relaxed_in": "r²SCAN", "starting_structure": "a calculated one from the Alexandria database"}, "values": {"sites": {"Ni1": {"Vzz_1e21_V_per_m2": -1.29, "asymmetry": 0.94, "isotope": "61Ni", "quadrupole_coupling_size_MHz": 5.05, "highest_NQR_line_MHz": 2.87}, "Ni2": {"Vzz_1e21_V_per_m2": 1.51, "asymmetry": 0.82, "isotope": "61Ni", "quadrupole_coupling_size_MHz": 5.9, "highest_NQR_line_MHz": 3.27}, "Ni3": {"Vzz_1e21_V_per_m2": -1.32, "asymmetry": 0.96, "isotope": "61Ni", "quadrupole_coupling_size_MHz": 5.16, "highest_NQR_line_MHz": 2.95}, "Ni4": {"Vzz_1e21_V_per_m2": -1.59, "asymmetry": 0.44, "isotope": "61Ni", "quadrupole_coupling_size_MHz": 6.23, "highest_NQR_line_MHz": 3.22}, "Ru": {"Vzz_1e21_V_per_m2": -2.29, "asymmetry": 0.79, "isotope": "101Ru", "quadrupole_coupling_size_MHz": 25.5, "highest_NQR_line_MHz": 6.99}, "Pt": {"Vzz_1e21_V_per_m2": -2.93, "asymmetry": 0.55, "Vzz_axis": "along its bonds to Ni and Ru"}}}, "ground_state": {"method": "r²SCAN", "program": "our DFT code", "energy_above_hull_meV_per_atom": 49, "magnetic_order": "ferromagnetic"}, "notes_on_the_results": {"notes": ["By Löwdin's projections in our DFT code, Pt's d orbitals hold 9.02 electrons, and dxy + dx²−y² − (dxz + dyz)/2 − dz² is +0.02, with z along the axis of Vzz. These counts move charge from anions to cations, so they compare only between sites with like neighbours, and to about 0.03 electron. A positive imbalance makes Vzz more positive, but uneven p orbitals, which aren't counted, often outweigh it.", "The gradient at Pt is what is left of large parts that cancel.", "The gradient at Ni1, Ni2, Ni3 and Ni4 is less sure than the known error says. In our repeats of gradients over 0.3 × 10²¹ V/m² that passed our other checks, our DFT code's and VASP's sizes differed by over a quarter at 17 of 48 sites of Ni, against 4% of the sites of most other elements.", "At Ni1, Ni2, Ni3, Ni4 and Ru, a coarser mesh of k-points may change the gradient by up to a quarter, or by 0.04 × 10²¹ V/m² where it is small.", "Where the asymmetry is near 1, Vzz's sign and axis say little."]}, "run_times": {"this_property": ["Our DFT code, r²SCAN single point with electric field gradients (11 atoms, 1,440 k-points, spin-polarised): 9.7 min on 16 vCPUs (Intel Xeon).", "Our DFT code, r²SCAN single point with electric field gradients on a coarser k-mesh as a check (11 atoms, 704 k-points, spin-polarised): 2.9 min on 16 vCPUs (Intel Xeon).", "Our DFT code, r²SCAN single point (11 atoms, 704 k-points, spin-polarised): 4.2 min on 16 vCPUs (Intel Xeon).", "Together these used 4.5 vCPU-hours."]}}